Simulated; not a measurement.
{"formula": "Ba3Ho4O9", "space_group": "R32", "property": "Bader charges", "method": {"name": "r²SCAN, with Bader's analysis of the density", "program": "our DFT code", "known_error": "In our tests on ten compounds of lanthanides with 4f in the core, our DFT code's charge on the lanthanide was 0.03 to 0.08 e higher than VASP's, and no other element's differed by more."}, "notes": ["A Bader charge is not an oxidation state: in a salt it's usually smaller, and in an alloy it also counts how the atoms share the space.", "Our own script averages the atoms' charges, and gives any maximum of the density on a bond between two like atoms of a non-metal or metalloid to those atoms.", "The remaining notes are on the crystal's structure and ground state.", "Ho is calculated as trivalent, with its 4f electrons held in the core, so their moment and levels are left out. Its PAW file is pslibrary's, regenerated with an added f projector that was set by agreement with VASP.", "The gap in r²SCAN is usually too narrow, but the 4f levels that are left out, above all Pr's and Tb's, can really lie inside a wide gap, and make the real one narrower still."], "caution": "The crystal's structure or ground state is in some doubt; see the notes after the results.", "values": {"mean_charges_e": {"Ba": 1.53, "Ho": 2.12, "O": -1.45}, "mean_basin_volumes_Å3": {"Ba": 25.3, "Ho": 13.4, "O": 15.4}}, "structure": {"cell": {"a": 6.066, "c": 25.263}, "sites": [["Ba", "3a", 0, 0, 0], ["Ba", "6c", 0, 0, 0.4174], ["Ho", "6c", 0, 0, 0.1568], ["Ho", "6c", 0, 0, 0.2819], ["O", "9d", 0.4393, 0, 0], ["O", "18f", 0.0135, 0.5643, 0.4438]], "relaxed_in": "r²SCAN", "starting_structure": "a calculated one from the Materials Project"}, "ground_state": {"method": "r²SCAN", "program": "our DFT code", "energy_above_hull_meV_per_atom": 24, "magnetic_order_without_4f_moments": "none"}, "notes_on_the_results": {"notes": ["The remaining notes are on the crystal's structure and ground state.", "The crystal's relaxation began in space group R3 with 16 atoms in the primitive cell, and ended within 0.03 Å of the higher symmetry of space group R32.", "The crystal lies 24 meV per atom above another structure of this formula, one from our own calculations in space group R-3c."]}, "run_times": {"this_property": ["Our DFT code, r²SCAN single point with Bader charges (16 atoms, 196 k-points): 12 s on 16 vCPUs (AMD EPYC)."]}}